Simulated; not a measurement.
{"formula": "Ba5Sb2AsO", "space_group": "Cmc2_1", "property": "Bader charges", "method": {"name": "r²SCAN+rVV10, with Bader's analysis of the density", "program": "our DFT code", "known_error": "In our tests on over 100 crystals, our DFT code's and VASP's mean charges of an element differed by 0.01 e in the median, and by about 0.3 e at most, in perchlorates, where our DFT code's match a calculation with all the electrons."}, "notes": ["Sites are numbered by element in the order of the structure's list, and are given only where an element's atoms differ by 0.05 e or more.", "A Bader charge is not an oxidation state: in a salt it's usually smaller, and in an alloy it also counts how the atoms share the space.", "Our own script averages the atoms' charges, and gives any maximum of the density on a bond between two like atoms of a non-metal or metalloid to those atoms.", "The values leave out spin–orbit coupling.", "The remaining notes are on the crystal's structure and ground state.", "r²SCAN+rVV10 can choose the wrong magnetic order, or give one to a crystal that really has none."], "caution": "The crystal's structure or ground state is in some doubt; see the notes after the results.", "values": {"mean_charges_e": {"Ba": 1.29, "Sb": -1.71, "As": -1.59, "O": -1.46}, "charges_of_unlike_sites_e": {"Ba1": 1.34, "Ba2": 1.29, "Ba3": 1.31, "Ba4": 1.21, "Ba5": 1.32, "Sb1": -1.54, "Sb2": -1.88}, "mean_basin_volumes_Å3": {"Ba": 29.5, "Sb": 52.4, "As": 44.3, "O": 18.1}}, "structure": {"cell": {"a": 5.092, "b": 19.444, "c": 12.717}, "sites": [["Ba", "4a", 0, 0.0465, 0], ["Ba", "4a", 0, 0.1385, 0.2817], ["Ba", "4a", 0, 0.142, 0.6629], ["Ba", "4a", 0, 0.2396, 0.9478], ["Ba", "4a", 0, 0.4976, 0.2319], ["Sb", "4a", 0, 0.3262, 0.6031], ["Sb", "4a", 0, 0.4143, 0.9763], ["As", "4a", 0, 0.3425, 0.3431], ["O", "4a", 0, -0.0149, 0.6953]], "relaxed_in": "r²SCAN+rVV10", "starting_structure": "a calculated one from the Alexandria database"}, "ground_state": {"method": "r²SCAN+rVV10", "program": "our DFT code", "energy_above_hull_meV_per_atom": 78, "magnetic_order": "antiferromagnetic"}, "notes_on_the_results": {"notes": ["The remaining notes are on the crystal's structure and ground state.", "The crystal's relaxation moved far from the starting structure.", "In r²SCAN+rVV10, a gap as narrow as this crystal's is often half the real one, or less."]}, "run_times": {"this_property": ["Our DFT code, r²SCAN+rVV10 single point with Bader charges (36 atoms, 72 k-points, spin-polarised): 12 min on 16 vCPUs (AMD EPYC)."]}}